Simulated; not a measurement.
{"formula": "WGe2", "space_group": "Pnma", "property": "surface energy and work function", "of": {"face": "(0 0 1)", "termination": "Ge, with Ge at 1.47 Å beneath it as cut"}, "method": {"name": "r²SCAN on a slab", "program": "dft", "known_error": "In our r²SCAN tests, work functions were 0.2 eV too low on average and up to 0.7 (37 faces of 16 crystals), and five elements' mean surface energies within 21% of measurement; compounds' are untested."}, "notes": ["The surface stress is rough: in our test on one face of a metal, it went from 0.8 to 1.9 N/m with the mesh and the thickness.", "The cut isn't flat, but goes round some atoms.", "The cut breaks 27.1 Ge–Ge (2.53 to 2.70 Å) and 27.1 W–Ge (2.58 to 2.83 Å) bonds per nm², for the two new faces together.", "The slab is bare and stoichiometric. A learned potential (PET-OMat) chose its cut and starting positions, from which r²SCAN relaxed it. A reconstruction may have been missed, and no other thickness was tried.", "The values leave out spin–orbit coupling."], "caution": "Some of these results are doubtful; see the notes after them.", "structure": {"cell": {"a": 6.377, "b": 3.466, "c": 8.538}, "sites": [["W", "4c", 0.2486, 0.25, 0.1706], ["Ge", "4c", 0.0645, 0.25, 0.8685], ["Ge", "4c", 0.1337, 0.25, 0.4598]], "relaxed_in": "r²SCAN", "starting_structure": "a calculated one from the Materials Project", "slab": {"atoms": 24, "thickness_A": 17.1, "surface_cell": {"a": 3.47, "b": 6.38, "gamma": 90.0}}}, "values": {"surface_energy_J_per_m2": 1.88, "work_function_eV": 4.72, "tensile_surface_stress_averaged_over_directions_N_per_m": 5.4, "outer_atoms_move_out_from_slab_middle_A": {"Ge": -0.88}}, "ground_state": {"method": "r²SCAN", "program": "dft", "energy_above_hull_meV_per_atom": 69, "magnetic_order": "none"}, "notes_on_the_results": {"notes": ["Relaxing forms new Ge–Ge bonds of 2.55 Å in place of severed ones.", "It moves Ge atoms by up to 1.5 Å, so the values are of a face that has rearranged, and may no longer end as it was cut.", "The remaining notes are on the crystal's structure and ground state.", "Learned potentials relaxed some other structures of this formula and put them higher, and DFT didn't calculate them, so one may still be lower."]}, "run_times": {"this_property": ["The learned potential PET-OMat, screening and relaxations of candidate slabs, 3 runs (at most 112 atoms): from 27 s (1 face) to 3.1 min (14 faces) on 16 vCPUs, summing to 4.0 min.", "r²SCAN relaxation in a fixed cell, 3 runs (cell with vacuum): from 1.8 min (24 atoms, 66 k-points, 4 steps) to 4.4 min (36 atoms, 33 k-points, 5 steps) on 16 vCPUs (AMD EPYC), summing to 8.4 min.", "r²SCAN single point, 6 runs: from 16 s (12 atoms, 1,152 k-points) to 90 s (36 atoms, 64 k-points, cell with vacuum) on 16 vCPUs (AMD EPYC), summing to 3.9 min.", "Together these used 4.4 vCPU-hours.", "These runs were for 3 cuts of its faces together."]}}